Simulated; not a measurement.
{"formula": "Fr2KCrF6", "space_group": "Fm-3m", "property": "band gap", "method": {"name": "HSE06, without phonons or spin–orbit coupling, but for the values that name the coupling", "program": "dft", "known_error": "In our tests on 44 magnetic insulators of 3d metals, HSE06 missed the measured gap, mostly an edge of absorption, by 0.7 eV on average, and was usually too wide."}, "notes": ["The least direct gap is taken within one spin.", "Excitations within a partly filled d shell can absorb light far below this gap.", "That is with the moments along c, and is only an estimate, since a magnet's band edges may be other states in the two methods.", "The remaining notes are on the crystal's structure and ground state.", "Nearly all the compounds of Fr from which the hull is built are copies of like elements' compounds, so a missing competing phase is likelier than usual.", "r²SCAN+U can choose the wrong magnetic order, or give one to a crystal that really has none."], "caution": "The crystal's structure or ground state is in some doubt; see the notes after the results.", "values": {"band_gap_eV": 5.87, "gap_type": "indirect", "valence_top_at": "Γ", "conduction_bottom_at": "X", "least_direct_gap_eV": 5.92, "least_direct_gap_at": "X", "band_gap_with_spin_orbit_eV": 5.84, "sizes_of_the_largest_moments_within_atomic_spheres_μB": {"Cr": 2.45}}, "structure": {"cell": {"a": 9.098}, "sites": [["Fr", "8c", 0.25, 0.25, 0.25], ["K", "4a", 0, 0, 0], ["Cr", "4b", 0.5, 0.5, 0.5], ["F", "24e", 0.2881, 0, 0]], "relaxed_in": "r²SCAN+U (U = 1 eV on Cr)", "starting_structure": "a guess, made by putting other elements into another crystal's structure, with its cell estimated from like compounds, by learned potentials and a fit to DFT's volumes"}, "ground_state": {"method": "r²SCAN+U", "program": "dft", "energy_above_hull_meV_per_atom": 0, "band_gap_eV": 4.16, "band_gap_with_spin_orbit_eV": 4.13, "magnetic_order": "ferromagnetic", "kind_of_order_is_decided_in_this_method": false}, "notes_on_the_results": {"notes": ["Both edges belong to the majority spin.", "The gap with spin–orbit coupling is HSE06's, less the 0.03 eV that the coupling takes from the gap in r²SCAN+U on this structure.", "The remaining notes are on the crystal's structure and ground state.", "The magnetic order is undecided, since the lowest states are too close to rank with confidence."]}, "run_times": {"this_property": ["HSE06 single point with band energies (10 atoms, 3×3×3 k-mesh, bands at 3 k-points, spin-polarised): 15 s on 16 vCPUs (Intel Xeon)."]}}